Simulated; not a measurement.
{"formula": "CaLaIr2Ga", "space_group": "Imm2", "property": "relaxed structure and formation energy", "method": {"name": "r²SCAN", "program": "our DFT code", "known_error": "On alloys and other crystals with few anions or none in our tests, it missed measured formation enthalpies by 0.05 eV per atom and volumes by 1.5% on average. Its competing phases and elements may have used one too. Put on one zero, their energies agreed within 0.13 meV per atom in nine of ten, but about one magnetic run in fifty ended in another state."}, "notes": ["A learned potential took the relaxation's first steps, and DFT finished it. No distortion of lower symmetry was looked for, except any that an order of spins or orbitals brings, so the crystal may be unstable against one.", "The values with spin–orbit coupling rest on a further run, with no atom moved. All the others leave it out. In our tests on six compounds, our DFT code and VASP differed by 0.01 eV per atom on average in the coupling's effect on the formation energy.", "The hull is built from a list of measured and predicted phases of these elements, in the same method. Most of those were relaxed by a learned potential and then loosely by DFT, which in a few left the potential's cell as it was.", "In our tests the cohesive energies of 22 transition metals missed by 0.4 eV per atom on average, and a compound carries its elements' errors in proportion.", "The states at the Fermi level are averaged over about 0.1 eV.", "Our list of phases has no other structure of this formula, so none was compared."], "structure": {"cell": {"a": 4.092, "b": 5.834, "c": 8.916}, "sites": [["Ca", "2a", 0, 0, 0], ["La", "2a", 0, 0, 0.3966], ["Ir", "4d", 0, 0.2611, 0.7023], ["Ga", "2b", 0, 0.5, 0.2025]], "relaxed_in": "r²SCAN", "before_relaxation": {"source": "a guess, made by putting other elements into another crystal's structure, and relaxing or resizing it with learned potentials", "space_group": "Imm2", "cell": {"a": 4.131, "b": 5.744, "c": 8.91}, "sites": [["Ca", "2a", 0, 0, 0], ["La", "2a", 0, 0, 0.4013], ["Ir", "4d", 0, 0.2665, 0.7027], ["Ga", "2b", 0, 0.5, 0.2031]]}}, "values": {"formation_energy_eV_per_atom": -0.75, "energy_above_hull_meV_per_atom": 0, "cohesive_energy_eV_per_atom": 5.37, "band_gap_eV": 0.0, "states_at_fermi_level_per_eV_per_atom": 0.56, "unenhanced_sommerfeld_coefficient_mJ_per_K2_per_mol_of_atoms": 1.33, "density_g_per_cm3": 9.88, "volume_Å3_per_atom": 21.29, "magnetic_order": "none", "formation_energy_with_spin_orbit_eV_per_atom": -0.733, "band_gap_with_spin_orbit_eV": 0.0, "states_at_fermi_level_with_spin_orbit_per_eV_per_atom": 0.55, "dimensions_of_bonding": 3, "is_polar": true, "nearest_neighbours_Å": {"Ir–Ga": 2.55, "La–Ir": 3.02, "Ca–Ir": 3.06}, "neighbours": {"Ca": "6 Ir at 3.06 Å, 4 Ga (2 at 3.35 and 2 at 3.43 Å) and 5 La (1 at 3.54 and 4 at 3.68 Å)", "La": "6 Ir (4 at 3.02 and 2 at 3.12 Å), 4 Ga (2 at 3.39 and 2 at 3.41 Å) and 5 Ca (1 at 3.54 and 4 at 3.68 Å)", "Ir": "2 Ga at 2.55 Å, 2 Ir at 2.79 and 3.05 Å, 3 La (2 at 3.02 and 1 at 3.12 Å) and 3 Ca at 3.06 Å", "Ga": "4 Ir at 2.55 Å, 4 Ca (2 at 3.35 and 2 at 3.43 Å) and 4 La (2 at 3.39 and 2 at 3.41 Å) [icosahedron]"}, "lowest_mixture_of_other_formulas": [{"formula": "Ca2Ir2Ga", "space_group": "Immm", "share_of_atoms": 0.5, "formation_energy_eV_per_atom": -0.639, "structure_is_from": "OQMD"}, {"formula": "La2Ir2Ga", "space_group": "C2/c", "share_of_atoms": 0.5, "formation_energy_eV_per_atom": -0.852, "structure_is_from": "Alexandria"}], "energy_above_that_mixture_meV_per_atom": -4}, "notes_on_the_results": {"notes": ["The formation energy is relative to fcc Ca, double hcp La, fcc Ir and α-Ga.", "The relaxed crystal is itself among the listed phases, one built by analogy with a form of CaLaIr₂Al.", "No lower state came from starting with parallel or opposed spins."]}, "run_times": {"relaxation_and_ground_state": ["The learned potential PET-MAD, first guess at the structure, which DFT may not use (5 atoms): 12 s on 4 vCPUs (Intel Xeon).", "Our DFT code, r²SCAN single point, 10 runs: from 9 s (5 atoms, 288 k-points, light settings) to 33 s (10 atoms, 144 k-points, spin-polarised, light settings) on 4 vCPUs (AMD EPYC), summing to 3.2 min.", "Our DFT code, r²SCAN single point, 2 runs (10 atoms, 180 k-points, spin-polarised, light settings): 12 to 13 s each on 16 vCPUs (AMD EPYC).", "Our DFT code, r²SCAN relaxation (5 atoms, 432 k-points, 7 steps): 36 s on 4 vCPUs (AMD EPYC).", "Our DFT code, r²SCAN single point with band energies (5 atoms, 576 k-points, bands at 323 k-points): 42 s on 4 vCPUs (AMD EPYC).", "Our DFT code, r²SCAN single point with density of states (5 atoms, 256 k-points, 2,048-point k-mesh for the density of states): 21 s on 4 vCPUs (AMD EPYC).", "Our DFT code, r²SCAN+SOC single point with density of states (5 atoms, 256 k-points, 2,048-point k-mesh for the density of states): 44 s on 16 vCPUs (AMD EPYC).", "Together these used 39 vCPU-minutes."]}}